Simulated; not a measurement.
{"formula": "CdS", "space_group": "P6_3mc", "property": "relaxed structure and ground state", "method": {"name": "optB88-vdW", "program": "VASP 6.6.1", "in_general": "The crystal is relaxed with density functional theory in VASP, a plane-wave PAW code, using optB88-vdW, a nonlocal van der Waals functional, with spin. DFT starts from a learned potential's guess (PET-MAD or PET-OMat) where that lies near the starting structure, and from the starting structure too where the guess goes far. A few collinear magnetic orders are tried wherever a moment survives, and the relaxation keeps the starting symmetry unless such an order lowers it. All this is at 0 K, for perfectly ordered crystals, without zero-point energy, spin–orbit coupling or a Hubbard U. VASP gives the energies, forces and stresses, and our own optimiser moves the atoms and the cell, with the stress corrected for the finite cutoff."}, "values": {"volume_Å3_per_atom": 25.74, "density_g_per_cm3": 4.66, "formation_energy_eV_per_atom": -0.684, "band_gap_eV": 1.0, "least_direct_gap_eV": 1.0, "magnetic_order": "none"}, "structure": {"cell": {"a": 4.178, "c": 6.811}, "sites": [["Cd", "2b", "1/3", "2/3", 0], ["S", "2b", "1/3", "2/3", 0.3759]], "relaxed_in": "optB88-vdW", "starting_structure": "a measured one from the Crystallography Open Database", "before_relaxation": {"space_group": "P6_3mc", "cell": {"a": 4.15, "c": 6.737}, "sites": [["Cd", "2b", "1/3", "2/3", 0], ["S", "2b", "1/3", "2/3", 0.375]]}}, "measured": ["Measured at an unlisted temperature: a = 4.150 Å and c = 6.737 Å (Ulrich and Zachariasen, Zeitschrift für Kristallographie, 1925; COD 1011054). Cells that old were often given in kX units, and so may be 0.2% too short. The relaxed volume is 2.5% larger. In the measured cell, the relaxed fractional coordinates put every atom within 0.01 Å of its measured place."], "notes_on_the_results": {"notes": ["Relaxed CdS: space group P6_3mc, 4 atoms in the primitive cell, 25.74 Å³ per atom, 4.66 g/cm³", "Neighbours: Cd has 4 S at 2.56 Å [CdS₄ tetrahedron]. S has 4 Cd at 2.56 Å.", "Formation energy: −0.684 eV per atom, from hcp Cd (space group P6_3/mmc) and orthorhombic S₈ (space group Fddd).", "Magnetism: no moments survive from a start with parallel spins.", "Band gap (optB88-vdW): 1.00 eV, direct, at Γ."]}, "run_times": {"this_calculation": ["VASP, optB88-vdW single point, 2 runs (4 atoms): 22 s (75 k-points, spin-polarised, light settings) and 23 s (245 k-points) on 16 vCPUs (AMD EPYC).", "The learned potential PET-OMat, finite-difference Hessian to precondition DFT's relaxation (4 atoms): 9 s on 4 vCPUs (AMD EPYC).", "VASP, optB88-vdW relaxation (4 atoms, 144 k-points, 3 steps): 42 s on 16 vCPUs (AMD EPYC).", "VASP, optB88-vdW single point with band energies (4 atoms, 144 k-points, bands at 67 k-points): 31 s on 16 vCPUs (AMD EPYC).", "Together these used 32 vCPU-minutes."]}}